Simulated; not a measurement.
{"formula": "RbMgMoF6", "space_group": "Imma", "property": "magnetic ordering temperature, exchange couplings and magnons", "method": {"name": "r²SCAN+U (U = 2.7 eV on Mo) fit to collinear orders' energies, with a classical Monte Carlo", "program": "The DFT code and UppASD 6.0.2", "known_error": "On oxides and fluorides with a U it was mostly too low, and came within a quarter of the measured ordering temperature for 7 of 9 in our first test but only 1 of 11 in a second, where it gave 0.1 to 2 times the measured one, and it was far too high for a ferromagnetic iodide."}, "notes": ["These values belong to the calculated collinear order, which may well not be the real one, and another order would have others.", "The couplings are from the energies of collinear orders, with the relaxed crystal held. 14 runs were made, in cells of up to 36 atoms. The k-meshes have 18 to 27 points.", "The Curie–Weiss temperature is much rougher than an ordering temperature, and can have the wrong sign where couplings compete.", "A coupling's neighbours are the number of such pairs that an atom of its first site has, on average.", "With the same couplings, quantum spins S would have mean-field and Curie–Weiss temperatures (S + 1)/S times as large as these classical ones.", "With a U the couplings and magnons may still be too strong. Classical spins order too low, which can hide that in the temperature.", "The remaining notes are on the crystal's structure and ground state.", "The gap in r²SCAN+U may be too narrow, but a U on Mo or W can also open a gap in a crystal that is really a metal.", "r²SCAN+U can choose the wrong magnetic order, or give one to a crystal that really has none."], "caution": "The crystal's structure or ground state is in some doubt; see the notes after the results.", "structure": {"cell": {"a": 7.36, "b": 7.525, "c": 10.538}, "sites": [["Rb", "4e", 0, 0.25, 0.5719], ["Mg", "4c", 0.25, 0.25, 0.25], ["Mo", "4a", 0, 0, 0], ["F", "4e", 0, 0.25, 0.2982], ["F", "4e", 0, 0.25, 0.9146], ["F", "16j", 0.2121, 0.0627, 0.1181]], "relaxed_in": "r²SCAN+U (U = 2.7 eV on Mo)", "starting_structure": "a calculated one from the Alexandria database"}, "values": {"curie_temperature_K": 0.52, "mean_field_temperature_K": 1.3, "curie_weiss_temperature_K": 1.3, "model_keeps_the_order": true, "magnon_bandwidth_meV": 0.43, "spin_wave_stiffness_meV_Å2": 0.39, "exchange_stiffness_pJ_per_m": 0.0, "mean_spins_with_what_they_induce_μB": {"Mo": 3.0}, "chief_couplings": [{"pair": "Mo–Mo", "distance_Å": 3.76, "neighbours": 2, "J_meV": 0.15}, {"pair": "Mo–Mo", "distance_Å": 6.43, "neighbours": 4, "J_meV": 0.01}, {"pair": "Mo–Mo", "distance_Å": 7.45, "neighbours": 8, "J_meV": 0.0}, {"pair": "Mo–Mo", "distance_Å": 7.53, "neighbours": 2, "J_meV": 0.01}]}, "ground_state": {"method": "r²SCAN+U", "program": "dft", "energy_above_hull_meV_per_atom": 0, "magnetic_order": "ferromagnetic", "kind_of_order_is_decided_in_this_method": false}, "notes_on_the_results": {"notes": ["They are fitted to E = −Σ J e·e over pairs of unit vectors, so a positive J favours parallel spins. There are 6 couplings, out to 7.5 Å, which take in those of longer bonds. Of the couplings, 1 is too small to tell from none, and taken as none. The fit misses the energies by 0.00 meV per spin, where those energies span 0.33 meV per spin.", "All of one atom's couplings add up to: Mo +0.35 meV.", "In the model this order is stable against every small turn, so no spiral, canting or other order lies lower.", "The magnons are from linear spin-wave theory without anisotropy. Their stiffness is the geometric mean of three principal values that run from 0.13 to 1.8 meV Å².", "The remaining notes are on the crystal's structure and ground state.", "The magnetic order is undecided, since the lowest states are too close to rank with confidence.", "The gap depends on the order: in r²SCAN+U and on the same k-points, another state, with opposed spins and no net moment, has a gap that is 0.05 eV wider."]}, "run_times": {"this_property": ["r²SCAN+U single point, 2 runs (18 atoms, 3×3×3 k-mesh, spin-polarised): 20 s each on 4 vCPUs (Intel Xeon).", "r²SCAN+U single point, 12 runs (36 atoms, spin-polarised): from 8 s to 26 s (both of those: 18 k-points) on 16 vCPUs, summing to 3.0 min.", "UppASD, classical Heisenberg Monte Carlo temperature scan with the model's ground state and spin waves (2 spins and 16 couplings per cell, supercells of some thousands of spins): 15 s on 16 vCPUs (AMD EPYC).", "Together these used 54 vCPU-minutes."]}}